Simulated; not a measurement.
{"material": "amorphous Ga₂Si₂O₇ on GaN", "family": "amorphous insulators on GaN and silicon carbide", "design": {"channel": "GaN", "host": "Ga", "guest": "Si", "share": 0.5, "nitrogen": 0}, "what": "one periodic stack of amorphous Ga₂Si₂O₇ and GaN(0001), with two interfaces", "formula": "Ga142H18N120O86Si22", "method": "Quenched from the melt with the learned potential PET-MAD, and partly relaxed in r²SCAN with the channel's inner planes held. The barriers use this stack's line-up, HSE06 edges for the channel, and dielectric-dependent PBE0 edges for the vibrating glass. The channel is two mirrored halves, whose backs are capped with hydrogen and face each other across a gap.", "check_against_measurements": {"summary": "Barriers for holes were compared with 18 photoemission values from three groups, mostly of simple oxides on GaN. A change of insulator within one group's values was 0.63 eV off, against 1.03 eV for predicting no change, but among the metal oxides alone it was hardly better than predicting no change. Barriers for electrons failed the same check (1.6 eV off, no better than no change), and oxynitrides, the interface's own dipole and the other properties are unchecked.", "properties": {"barrier for holes": {"bar": "missed, with an error in a change of 0.63 eV, where 0.5 was allowed and predicting no change gives 1.03", "least_change_taken_as_resolved": "0.65 eV"}}, "failed": {"barrier for electrons": "an error in a change of 1.63 eV, against a bar of 0.50 and 1.60 for predicting no change"}}, "known_limit": "Against 12 measured cases on GaN and SiC, ten of this method's conduction edges were within about 0.8 eV, as often high as low. MgO's was about 3 eV too low, and that of an oxide of Al and Ti 1.5 eV too high. So a change in the barrier for electrons between insulators was no better than predicting none.", "caveats": ["By our own rule, a cell is partly crystallised if its cations' strongest Bragg peak is over half a perfect crystal's. Glassy ones have 0.15 to 0.4 of it, and some lie between.", "The hybrid's gaps of these glasses can miss those of real films by about 2 eV either way. Silica's is 9.9 eV against a measured 8.9 (Afanas'ev and Stesmans, 2000), and MgO's barriers on GaN are 2.3 eV for holes and 0.1 for electrons, against a measured 1.2 and 2.8 (Supardan and colleagues, 2019)."], "against_photoemission": "This very pair wasn't compared. In the check's Ga₂O₃ on GaN, the insulator's conduction edge over the channel's valence edge is 0.38 eV below one group's measured value, and the barrier for holes is within 0.1 eV of one group's measured value. In the check's SiO₂ on GaN, the barrier for holes is within 0.1 eV of the median of 2 series of measurements (whose values span 1.2 eV). This design may miss by another amount.", "quench_ps": 13.8, "partly_crystallised": false, "strongest_bragg_peak_of_the_cations": 0.184, "barriers_ev": {"electrons": 2.183, "holes": 1.5}, "r2scan_gap_at_one_k_point_ev": 1.284, "largest_force_left_ev_angstrom": 0.111, "structure_from_learned_potential": {"lattice_angstrom": [[9.567, 5.524, 0.0], [-9.567, 5.524, 0.0], [0.0, 0.0, 48.594]], "sites_fractional": [["Ga", 0.0221, 0.5183, 0.5793], ["Ga", 0.1502, 0.8162, 0.5761], ["Ga", 0.9972, 0.0005, 0.5779], ["Ga", 0.1629, 0.3398, 0.5789], ["Ga", 0.325, 0.6574, 0.5748], ["Ga", 0.3299, 0.1645, 0.5764], ["Ga", 0.4998, 0.4964, 0.5733], ["Ga", 0.6659, 0.831, 0.576], ["Ga", 0.4935, 0.9963, 0.577], ["Ga", 0.6671, 0.3338, 0.5784], ["Ga", 0.8358, 0.6623, 0.5801], ["Ga", 0.8302, 0.1663, 0.576], ["N", 0.1728, 0.673, 0.5598], ["N", 0.3228, 0.9918, 0.5661], ["N", 0.1654, 0.1676, 0.5648], ["N", 0.3335, 0.4941, 0.5626], ["N", 0.4962, 0.8294, 0.565], ["N", 0.4989, 0.3274, 0.5631], ["N", 0.6696, 0.6659, 0.5644], ["N", 0.83, 0.9992, 0.5634], ["N", 0.6615, 0.1642, 0.5649], ["N", 0.8355, 0.4973, 0.5657], ["N", 0.9933, 0.8335, 0.5647], ["N", 0.9951, 0.3372, 0.5647], ["Ga", 0.1664, 0.6667, 0.5218], ["Ga", 0.3313, 0.9983, 0.5244], ["Ga", 0.1663, 0.1672, 0.5245], ["Ga", 0.3324, 0.4984, 0.5231], ["Ga", 0.4992, 0.8325, 0.524], ["Ga", 0.5003, 0.332, 0.5234], ["Ga", 0.6685, 0.6671, 0.5239], ["Ga", 0.8335, 0.0001, 0.5236], ["Ga", 0.6665, 0.1673, 0.5242], ["Ga", 0.8343, 0.4999, 0.5253], ["Ga", 0.9984, 0.8332, 0.5243], ["Ga", 0.9999, 0.3351, 0.5245], ["N", 0.0, 0.5, 0.5108], ["N", 0.1667, 0.8333, 0.5108], ["N", 0.0, 0.0, 0.5108], ["N", 0.1667, 0.3333, 0.5108], ["N", 0.3333, 0.6667, 0.5108], ["N", 0.3333, 0.1667, 0.5108], ["N", 0.5, 0.5, 0.5108], ["N", 0.6667, 0.8333, 0.5108], ["N", 0.5, 0.0, 0.5108], ["N", 0.6667, 0.3333, 0.5108], ["N", 0.8333, 0.6667, 0.5108], ["N", 0.8333, 0.1667, 0.5108], ["Ga", 0.0, 0.5, 0.4705], ["Ga", 0.1667, 0.8333, 0.4705], ["Ga", 0.0, 0.0, 0.4705], ["Ga", 0.1667, 0.3333, 0.4705], ["Ga", 0.3333, 0.6667, 0.4705], ["Ga", 0.3333, 0.1667, 0.4705], ["Ga", 0.5, 0.5, 0.4705], ["Ga", 0.6667, 0.8333, 0.4705], ["Ga", 0.5, 0.0, 0.4705], ["Ga", 0.6667, 0.3333, 0.4705], ["Ga", 0.8333, 0.6667, 0.4705], ["Ga", 0.8333, 0.1667, 0.4705], ["N", 0.1667, 0.6667, 0.4573], ["N", 0.3333, 1.0, 0.4573], ["N", 0.1667, 0.1667, 0.4573], ["N", 0.3333, 0.5, 0.4573], ["N", 0.5, 0.8333, 0.4573], ["N", 0.5, 0.3333, 0.4573], ["N", 0.6667, 0.6667, 0.4573], ["N", 0.8333, 1.0, 0.4573], ["N", 0.6667, 0.1667, 0.4573], ["N", 0.8333, 0.5, 0.4573], ["N", 0.0, 0.8333, 0.4573], ["N", 1.0, 0.3333, 0.4573], ["Ga", 0.1667, 0.6667, 0.417], ["Ga", 0.3333, 1.0, 0.417], ["Ga", 0.1667, 0.1667, 0.417], ["Ga", 0.3333, 0.5, 0.417], ["Ga", 0.5, 0.8333, 0.417], ["Ga", 0.5, 0.3333, 0.417], ["Ga", 0.6667, 0.6667, 0.417], ["Ga", 0.8333, 1.0, 0.417], ["Ga", 0.6667, 0.1667, 0.417], ["Ga", 0.8333, 0.5, 0.417], ["Ga", 0.0, 0.8333, 0.417], ["Ga", 1.0, 0.3333, 0.417], ["N", 0.0, 0.5, 0.4039], ["N", 0.1667, 0.8333, 0.4039], ["N", 0.0, 0.0, 0.4039], ["N", 0.1667, 0.3333, 0.4039], ["N", 0.3333, 0.6667, 0.4039], ["N", 0.3333, 0.1667, 0.4039], ["N", 0.5, 0.5, 0.4039], ["N", 0.6667, 0.8333, 0.4039], ["N", 0.5, 0.0, 0.4039], ["N", 0.6667, 0.3333, 0.4039], ["N", 0.8333, 0.6667, 0.4039], ["N", 0.8333, 0.1667, 0.4039], ["Ga", 0.0, 0.5, 0.3636], ["Ga", 0.1667, 0.8333, 0.3636], ["Ga", 0.0, 0.0, 0.3636], ["Ga", 0.1667, 0.3333, 0.3636], ["Ga", 0.3333, 0.6667, 0.3636], ["Ga", 0.3333, 0.1667, 0.3636], ["Ga", 0.5, 0.5, 0.3636], ["Ga", 0.6667, 0.8333, 0.3636], ["Ga", 0.5, 0.0, 0.3636], ["Ga", 0.6667, 0.3333, 0.3636], ["Ga", 0.8333, 0.6667, 0.3636], ["Ga", 0.8333, 0.1667, 0.3636], ["N", 0.1667, 0.6667, 0.3504], ["N", 0.3333, 1.0, 0.3504], ["N", 0.1667, 0.1667, 0.3504], ["N", 0.3333, 0.5, 0.3504], ["N", 0.5, 0.8333, 0.3504], ["N", 0.5, 0.3333, 0.3504], ["N", 0.6667, 0.6667, 0.3504], ["N", 0.8333, 1.0, 0.3504], ["N", 0.6667, 0.1667, 0.3504], ["N", 0.8333, 0.5, 0.3504], ["N", 0.0, 0.8333, 0.3504], ["N", 1.0, 0.3333, 0.3504], ["H", 0.3333, 1.0, 0.3294], ["H", 0.1667, 0.1667, 0.3294], ["H", 0.3333, 0.5, 0.3294], ["H", 0.5, 0.8333, 0.3294], ["H", 0.6667, 0.6667, 0.3294], ["H", 0.6667, 0.1667, 0.3294], ["H", 0.8333, 0.5, 0.3294], ["H", 0.0, 0.8333, 0.3294], ["H", 1.0, 0.3333, 0.3294], ["Ga", 0.0053, 0.5081, 0.9995], ["Ga", 0.1756, 0.8508, 0.0025], ["Ga", 0.9983, 0.9988, 0.0004], ["Ga", 0.1578, 0.3294, 0.997], ["Ga", 0.3361, 0.6715, 0.0014], ["Ga", 0.3305, 0.1586, 0.995], ["Ga", 0.4968, 0.504, 0.0018], ["Ga", 0.6674, 0.8359, 0.0003], ["Ga", 0.5063, 0.0061, 0.0006], ["Ga", 0.6682, 0.3382, 0.9999], ["Ga", 0.8321, 0.6648, 0.9998], ["Ga", 0.834, 0.1792, 0.0005], ["N", 0.1715, 0.678, 0.0125], ["N", 0.3455, 0.01, 0.0151], ["N", 0.1685, 0.1671, 0.0107], ["N", 0.3253, 0.4959, 0.0127], ["N", 0.505, 0.8386, 0.0138], ["N", 0.4951, 0.3324, 0.0108], ["N", 0.6669, 0.6696, 0.0136], ["N", 0.8336, 0.0064, 0.0115], ["N", 0.6695, 0.1746, 0.014], ["N", 0.8357, 0.5021, 0.0135], ["N", 0.9979, 0.8324, 0.0136], ["N", 0.0032, 0.3403, 0.0136], ["Ga", 0.167, 0.6679, 0.0533], ["Ga", 0.3358, 0.0024, 0.0541], ["Ga", 0.1685, 0.1676, 0.0521], ["Ga", 0.3311, 0.4983, 0.0532], ["Ga", 0.5009, 0.8346, 0.0537], ["Ga", 0.4986, 0.3315, 0.0524], ["Ga", 0.6672, 0.6672, 0.0537], ["Ga", 0.8334, 0.0011, 0.053], ["Ga", 0.667, 0.1678, 0.0537], ["Ga", 0.8338, 0.5, 0.0533], ["Ga", 0.9992, 0.8326, 0.0537], ["Ga", 0.0012, 0.3345, 0.0533], ["N", 0.0, 0.5, 0.0666], ["N", 0.1667, 0.8333, 0.0666], ["N", 0.0, 0.0, 0.0666], ["N", 0.1667, 0.3333, 0.0666], ["N", 0.3333, 0.6667, 0.0666], ["N", 0.3333, 0.1667, 0.0666], ["N", 0.5, 0.5, 0.0666], ["N", 0.6667, 0.8333, 0.0666], ["N", 0.5, 0.0, 0.0666], ["N", 0.6667, 0.3333, 0.0666], ["N", 0.8333, 0.6667, 0.0666], ["N", 0.8333, 0.1667, 0.0666], ["Ga", 0.0, 0.5, 0.1069], ["Ga", 0.1667, 0.8333, 0.1069], ["Ga", 0.0, 0.0, 0.1069], ["Ga", 0.1667, 0.3333, 0.1069], ["Ga", 0.3333, 0.6667, 0.1069], ["Ga", 0.3333, 0.1667, 0.1069], ["Ga", 0.5, 0.5, 0.1069], ["Ga", 0.6667, 0.8333, 0.1069], ["Ga", 0.5, 0.0, 0.1069], ["Ga", 0.6667, 0.3333, 0.1069], ["Ga", 0.8333, 0.6667, 0.1069], ["Ga", 0.8333, 0.1667, 0.1069], ["N", 0.1667, 0.6667, 0.1201], ["N", 0.3333, 1.0, 0.1201], ["N", 0.1667, 0.1667, 0.1201], ["N", 0.3333, 0.5, 0.1201], ["N", 0.5, 0.8333, 0.1201], ["N", 0.5, 0.3333, 0.1201], ["N", 0.6667, 0.6667, 0.1201], ["N", 0.8333, 1.0, 0.1201], ["N", 0.6667, 0.1667, 0.1201], ["N", 0.8333, 0.5, 0.1201], ["N", 0.0, 0.8333, 0.1201], ["N", 1.0, 0.3333, 0.1201], ["Ga", 0.1667, 0.6667, 0.1603], ["Ga", 0.3333, 1.0, 0.1603], ["Ga", 0.1667, 0.1667, 0.1603], ["Ga", 0.3333, 0.5, 0.1603], ["Ga", 0.5, 0.8333, 0.1603], ["Ga", 0.5, 0.3333, 0.1603], ["Ga", 0.6667, 0.6667, 0.1603], ["Ga", 0.8333, 1.0, 0.1603], ["Ga", 0.6667, 0.1667, 0.1603], ["Ga", 0.8333, 0.5, 0.1603], ["Ga", 0.0, 0.8333, 0.1603], ["Ga", 1.0, 0.3333, 0.1603], ["N", 0.0, 0.5, 0.1735], ["N", 0.1667, 0.8333, 0.1735], ["N", 0.0, 0.0, 0.1735], ["N", 0.1667, 0.3333, 0.1735], ["N", 0.3333, 0.6667, 0.1735], ["N", 0.3333, 0.1667, 0.1735], ["N", 0.5, 0.5, 0.1735], ["N", 0.6667, 0.8333, 0.1735], ["N", 0.5, 0.0, 0.1735], ["N", 0.6667, 0.3333, 0.1735], ["N", 0.8333, 0.6667, 0.1735], ["N", 0.8333, 0.1667, 0.1735], ["Ga", 0.0, 0.5, 0.2138], ["Ga", 0.1667, 0.8333, 0.2138], ["Ga", 0.0, 0.0, 0.2138], ["Ga", 0.1667, 0.3333, 0.2138], ["Ga", 0.3333, 0.6667, 0.2138], ["Ga", 0.3333, 0.1667, 0.2138], ["Ga", 0.5, 0.5, 0.2138], ["Ga", 0.6667, 0.8333, 0.2138], ["Ga", 0.5, 0.0, 0.2138], ["Ga", 0.6667, 0.3333, 0.2138], ["Ga", 0.8333, 0.6667, 0.2138], ["Ga", 0.8333, 0.1667, 0.2138], ["N", 0.1667, 0.6667, 0.227], ["N", 0.3333, 1.0, 0.227], ["N", 0.1667, 0.1667, 0.227], ["N", 0.3333, 0.5, 0.227], ["N", 0.5, 0.8333, 0.227], ["N", 0.5, 0.3333, 0.227], ["N", 0.6667, 0.6667, 0.227], ["N", 0.8333, 1.0, 0.227], ["N", 0.6667, 0.1667, 0.227], ["N", 0.8333, 0.5, 0.227], ["N", 0.0, 0.8333, 0.227], ["N", 1.0, 0.3333, 0.227], ["H", 0.3333, 1.0, 0.2479], ["H", 0.1667, 0.1667, 0.2479], ["H", 0.3333, 0.5, 0.2479], ["H", 0.5, 0.8333, 0.2479], ["H", 0.6667, 0.6667, 0.2479], ["H", 0.6667, 0.1667, 0.2479], ["H", 0.8333, 0.5, 0.2479], ["H", 0.0, 0.8333, 0.2479], ["H", 1.0, 0.3333, 0.2479], ["O", 0.1386, 0.3497, 0.8799], ["O", 0.604, 0.0549, 0.7162], ["Ga", 0.9517, 0.6224, 0.6371], ["O", 0.3815, 0.0378, 0.9214], ["Ga", 0.5505, 0.4134, 0.9443], ["Ga", 0.7946, 0.4752, 0.8483], ["O", 0.8401, 0.2241, 0.9633], ["O", 0.2575, 0.5146, 0.733], ["O", 0.1582, 0.6881, 0.7442], ["O", 0.971, 0.0009, 0.6155], ["Si", 0.7185, 0.085, 0.6932], ["Si", 0.101, 0.9436, 0.9471], ["O", 0.0947, 0.5416, 0.6967], ["Ga", 0.9635, 0.3231, 0.8772], ["Si", 0.9722, 0.1399, 0.6262], ["O", 0.6171, 0.3971, 0.8607], ["Ga", 0.0218, 0.8841, 0.7234], ["Si", 0.4042, 0.7538, 0.9045], ["O", 0.6917, 0.9623, 0.8245], ["Ga", 0.7934, 0.3463, 0.9377], ["O", 0.5616, 0.6242, 0.6637], ["Si", 0.1002, 0.8757, 0.6721], ["Si", 0.5024, 0.3427, 0.6257], ["O", 0.192, 0.7078, 0.8366], ["Si", 0.5273, 0.0481, 0.9314], ["Si", 0.1519, 0.1163, 0.7567], ["O", 0.8705, 0.2347, 0.8101], ["O", 0.4256, 0.0322, 0.673], ["O", 0.5886, 0.4781, 0.91], ["Ga", 0.0824, 0.7756, 0.8282], ["Ga", 0.9983, 0.1108, 0.6923], ["O", 0.4727, 0.6619, 0.9179], ["O", 0.1527, 0.1274, 0.7891], ["O", 0.1556, 0.8484, 0.7027], ["O", 0.6548, 0.814, 0.9599], ["O", 0.3841, 0.2444, 0.9505], ["O", 0.6282, 0.9694, 0.6678], ["Si", 0.2463, 0.378, 0.8553], ["Ga", 0.0746, 0.5702, 0.928], ["O", 0.0102, 0.5122, 0.9625], ["O", 0.9425, 0.4541, 0.7639], ["O", 0.7653, 0.4403, 0.8073], ["Ga", 0.8073, 0.3194, 0.7866], ["O", 0.0133, 0.4868, 0.6458], ["Si", 0.4215, 0.4727, 0.669], ["O", 0.8929, 0.6681, 0.8367], ["O", 0.1018, 0.2956, 0.7024], ["O", 0.4264, 0.732, 0.8153], ["O", 0.1875, 0.5847, 0.7902], ["O", 0.6442, 0.8165, 0.6152], ["O", 0.8286, 0.7729, 0.9165], ["O", 0.6713, 0.9439, 0.7573], ["O", 0.1839, 0.931, 0.6437], ["O", 0.8171, 0.0238, 0.7053], ["O", 0.0399, 0.6722, 0.6037], ["Si", 0.2117, 0.6191, 0.7193], ["Si", 0.2501, 0.3755, 0.7202], ["Ga", 0.8172, 0.9056, 0.9364], ["O", 0.2011, 0.2293, 0.839], ["Si", 0.9632, 0.2317, 0.9424], ["O", 0.4628, 0.356, 0.657], ["Si", 0.3316, 0.1509, 0.9212], ["O", 0.8515, 0.151, 0.8626], ["Ga", 0.7764, 0.8418, 0.8199], ["O", 0.7998, 0.6482, 0.6187], ["O", 0.8097, 0.2466, 0.6847], ["O", 0.2522, 0.2675, 0.7425], ["O", 0.3854, 0.2428, 0.894], ["O", 0.8147, 0.1221, 0.6152], ["Ga", 0.9901, 0.3769, 0.6785], ["O", 0.3869, 0.4272, 0.7011], ["O", 0.8031, 0.6466, 0.9628], ["Si", 0.5064, 0.3968, 0.8818], ["O", 0.2834, 0.4655, 0.6562], ["O", 0.1041, 0.2818, 0.9601], ["O", 0.3341, 0.7539, 0.6475], ["O", 0.0007, 0.0582, 0.7413], ["Ga", 0.6432, 0.975, 0.6301], ["O", 0.1824, 0.9888, 0.7461], ["Si", 0.1125, 0.0885, 0.8216], ["O", 0.4311, 0.9619, 0.7561], ["Si", 0.5987, 0.0391, 0.7505], ["O", 0.6696, 0.7349, 0.8471], ["O", 0.5051, 0.5355, 0.9629], ["O", 0.4069, 0.4457, 0.8661], ["Si", 0.8348, 0.1098, 0.8309], ["O", 0.2384, 0.6791, 0.9123], ["O", 0.6728, 0.3684, 0.962], ["Ga", 0.3732, 0.0353, 0.6384], ["O", 0.374, 0.6804, 0.965], ["O", 0.6573, 0.1923, 0.9196], ["O", 0.9695, 0.9498, 0.9623], ["O", 0.0523, 0.9819, 0.6872], ["O", 0.5058, 0.4835, 0.6118], ["O", 0.1614, 0.0585, 0.9231], ["Si", 0.8785, 0.6783, 0.9333], ["O", 0.6755, 0.1888, 0.7647], ["Ga", 0.2168, 0.5704, 0.64], ["Si", 0.0726, 0.599, 0.7733], ["O", 0.9637, 0.7261, 0.6663], ["O", 0.5272, 0.0391, 0.9644], ["O", 0.212, 0.9786, 0.9719], ["O", 0.8842, 0.5421, 0.9204], ["O", 0.6431, 0.3431, 0.6166], ["O", 0.2352, 0.4844, 0.8339], ["O", 0.9652, 0.3507, 0.9196], ["O", 0.4275, 0.7718, 0.8724], ["O", 0.3464, 0.7706, 0.7096], ["Ga", 0.2852, 0.8915, 0.7338], ["O", 0.5008, 0.0027, 0.6157], ["O", 0.9219, 0.4508, 0.8659], ["O", 0.3746, 0.1841, 0.6156], ["O", 0.1299, 0.9576, 0.8295], ["O", 0.0262, 0.7027, 0.7883], ["O", 0.5112, 0.9052, 0.9188], ["Ga", 0.8329, 0.6278, 0.7992], ["O", 0.9684, 0.1649, 0.6585], ["O", 0.892, 0.0849, 0.9262], ["O", 0.0983, 0.2766, 0.6132], ["O", 0.2033, 0.5476, 0.6025], ["O", 0.9416, 0.0378, 0.8238], ["O", 0.8394, 0.7871, 0.7295], ["Ga", 0.5419, 0.7909, 0.8446], ["Si", 0.4996, 0.6737, 0.9503], ["Ga", 0.6488, 0.662, 0.6312], ["O", 0.8009, 0.7664, 0.789], ["Ga", 0.8017, 0.9208, 0.741], ["O", 0.0503, 0.7846, 0.9377], ["Si", 0.2634, 0.6309, 0.8204], ["Ga", 0.4181, 0.8645, 0.6766]]}, "structure_after_r2scan": {"lattice_angstrom": [[9.567, 5.524, 0.0], [-9.567, 5.524, 0.0], [0.0, 0.0, 48.594]], "sites_fractional": [["Ga", 0.0232, 0.5188, 0.5796], ["Ga", 0.1519, 0.8163, 0.5763], ["Ga", 0.9983, 0.9994, 0.5771], ["Ga", 0.1628, 0.3379, 0.5795], ["Ga", 0.3259, 0.6567, 0.5756], ["Ga", 0.3313, 0.1643, 0.5768], ["Ga", 0.5006, 0.496, 0.5738], ["Ga", 0.6672, 0.8309, 0.5766], ["Ga", 0.495, 0.9962, 0.5776], ["Ga", 0.6686, 0.3337, 0.5786], ["Ga", 0.8367, 0.6627, 0.5804], ["Ga", 0.831, 0.1654, 0.5764], ["N", 0.1739, 0.6721, 0.56], ["N", 0.3246, 0.9919, 0.5663], ["N", 0.1672, 0.1675, 0.5648], ["N", 0.3339, 0.4933, 0.5631], ["N", 0.4971, 0.829, 0.5653], ["N", 0.5002, 0.3275, 0.5634], ["N", 0.6702, 0.6657, 0.5646], ["N", 0.8304, 0.9987, 0.5633], ["N", 0.6627, 0.1641, 0.5651], ["N", 0.8368, 0.4981, 0.566], ["N", 0.9945, 0.8319, 0.5645], ["N", 0.9961, 0.337, 0.5651], ["Ga", 0.1666, 0.6666, 0.522], ["Ga", 0.3315, 0.9982, 0.5245], ["Ga", 0.1669, 0.1674, 0.5246], ["Ga", 0.3323, 0.4983, 0.5234], ["Ga", 0.4992, 0.8324, 0.5243], ["Ga", 0.5004, 0.3321, 0.5235], ["Ga", 0.6686, 0.6673, 0.5241], ["Ga", 0.8333, 1.0, 0.5236], ["Ga", 0.6666, 0.1673, 0.5243], ["Ga", 0.8345, 0.5001, 0.5253], ["Ga", 0.9985, 0.8328, 0.5242], ["Ga", 1.0, 0.3351, 0.5247], ["N", 0.0, 0.5, 0.5108], ["N", 0.1667, 0.8333, 0.5108], ["N", 0.0, 0.0, 0.5108], ["N", 0.1667, 0.3333, 0.5108], ["N", 0.3333, 0.6667, 0.5108], ["N", 0.3333, 0.1667, 0.5108], ["N", 0.5, 0.5, 0.5108], ["N", 0.6667, 0.8333, 0.5108], ["N", 0.5, 0.0, 0.5108], ["N", 0.6667, 0.3333, 0.5108], ["N", 0.8333, 0.6667, 0.5108], ["N", 0.8333, 0.1667, 0.5108], ["Ga", 0.0, 0.5, 0.4705], ["Ga", 0.1667, 0.8333, 0.4705], ["Ga", 0.0, 0.0, 0.4705], ["Ga", 0.1667, 0.3333, 0.4705], ["Ga", 0.3333, 0.6667, 0.4705], ["Ga", 0.3333, 0.1667, 0.4705], ["Ga", 0.5, 0.5, 0.4705], ["Ga", 0.6667, 0.8333, 0.4705], ["Ga", 0.5, 0.0, 0.4705], ["Ga", 0.6667, 0.3333, 0.4705], ["Ga", 0.8333, 0.6667, 0.4705], ["Ga", 0.8333, 0.1667, 0.4705], ["N", 0.1667, 0.6667, 0.4573], ["N", 0.3333, 1.0, 0.4573], ["N", 0.1667, 0.1667, 0.4573], ["N", 0.3333, 0.5, 0.4573], ["N", 0.5, 0.8333, 0.4573], ["N", 0.5, 0.3333, 0.4573], ["N", 0.6667, 0.6667, 0.4573], ["N", 0.8333, 1.0, 0.4573], ["N", 0.6667, 0.1667, 0.4573], ["N", 0.8333, 0.5, 0.4573], ["N", 0.0, 0.8333, 0.4573], ["N", 1.0, 0.3333, 0.4573], ["Ga", 0.1667, 0.6667, 0.417], ["Ga", 0.3333, 1.0, 0.417], ["Ga", 0.1667, 0.1667, 0.417], ["Ga", 0.3333, 0.5, 0.417], ["Ga", 0.5, 0.8333, 0.417], ["Ga", 0.5, 0.3333, 0.417], ["Ga", 0.6667, 0.6667, 0.417], ["Ga", 0.8333, 1.0, 0.417], ["Ga", 0.6667, 0.1667, 0.417], ["Ga", 0.8333, 0.5, 0.417], ["Ga", 0.0, 0.8333, 0.417], ["Ga", 1.0, 0.3333, 0.417], ["N", 0.0, 0.5, 0.4039], ["N", 0.1667, 0.8333, 0.4039], ["N", 0.0, 0.0, 0.4039], ["N", 0.1667, 0.3333, 0.4039], ["N", 0.3333, 0.6667, 0.4039], ["N", 0.3333, 0.1667, 0.4039], ["N", 0.5, 0.5, 0.4039], ["N", 0.6667, 0.8333, 0.4039], ["N", 0.5, 0.0, 0.4039], ["N", 0.6667, 0.3333, 0.4039], ["N", 0.8333, 0.6667, 0.4039], ["N", 0.8333, 0.1667, 0.4039], ["Ga", 0.0, 0.5, 0.3636], ["Ga", 0.1667, 0.8333, 0.3636], ["Ga", 0.0, 0.0, 0.3636], ["Ga", 0.1667, 0.3333, 0.3636], ["Ga", 0.3333, 0.6667, 0.3636], ["Ga", 0.3333, 0.1667, 0.3636], ["Ga", 0.5, 0.5, 0.3636], ["Ga", 0.6667, 0.8333, 0.3636], ["Ga", 0.5, 0.0, 0.3636], ["Ga", 0.6667, 0.3333, 0.3636], ["Ga", 0.8333, 0.6667, 0.3636], ["Ga", 0.8333, 0.1667, 0.3636], ["N", 0.1667, 0.6667, 0.3504], ["N", 0.3333, 1.0, 0.3504], ["N", 0.1667, 0.1667, 0.3504], ["N", 0.3333, 0.5, 0.3504], ["N", 0.5, 0.8333, 0.3504], ["N", 0.5, 0.3333, 0.3504], ["N", 0.6667, 0.6667, 0.3504], ["N", 0.8333, 1.0, 0.3504], ["N", 0.6667, 0.1667, 0.3504], ["N", 0.8333, 0.5, 0.3504], ["N", 0.0, 0.8333, 0.3504], ["N", 1.0, 0.3333, 0.3504], ["H", 0.3333, 1.0, 0.3294], ["H", 0.1667, 0.1667, 0.3294], ["H", 0.3333, 0.5, 0.3294], ["H", 0.5, 0.8333, 0.3294], ["H", 0.6667, 0.6667, 0.3294], ["H", 0.6667, 0.1667, 0.3294], ["H", 0.8333, 0.5, 0.3294], ["H", 0.0, 0.8333, 0.3294], ["H", 1.0, 0.3333, 0.3294], ["Ga", 0.006, 0.5067, 0.9996], ["Ga", 0.1741, 0.8475, 0.0027], ["Ga", 0.9973, 0.996, 0.0001], ["Ga", 0.1563, 0.3268, 0.9973], ["Ga", 0.3337, 0.6689, 0.0014], ["Ga", 0.3297, 0.1574, 0.995], ["Ga", 0.4955, 0.5018, 0.0024], ["Ga", 0.6655, 0.8336, 0.0001], ["Ga", 0.5052, 0.0032, 0.0006], ["Ga", 0.6681, 0.336, 0.0003], ["Ga", 0.831, 0.6629, 0.0001], ["Ga", 0.8329, 0.1773, 0.0006], ["N", 0.1713, 0.677, 0.0132], ["N", 0.3449, 0.0088, 0.0148], ["N", 0.1674, 0.1642, 0.0109], ["N", 0.3239, 0.4938, 0.013], ["N", 0.5035, 0.8358, 0.014], ["N", 0.4955, 0.3315, 0.0113], ["N", 0.6663, 0.6683, 0.0137], ["N", 0.8327, 0.0043, 0.0113], ["N", 0.6682, 0.172, 0.0142], ["N", 0.8359, 0.5004, 0.0134], ["N", 0.9965, 0.8304, 0.0139], ["N", 0.0021, 0.338, 0.0138], ["Ga", 0.167, 0.6679, 0.0534], ["Ga", 0.3359, 0.0025, 0.0539], ["Ga", 0.1682, 0.1672, 0.052], ["Ga", 0.3307, 0.4981, 0.0532], ["Ga", 0.5008, 0.8343, 0.0536], ["Ga", 0.4986, 0.3315, 0.0524], ["Ga", 0.6672, 0.6673, 0.0536], ["Ga", 0.8331, 0.0008, 0.0528], ["Ga", 0.6668, 0.1675, 0.0537], ["Ga", 0.834, 0.4999, 0.0532], ["Ga", 0.9989, 0.8323, 0.0537], ["Ga", 0.0011, 0.3344, 0.0533], ["N", 0.0, 0.5, 0.0666], ["N", 0.1667, 0.8333, 0.0666], ["N", 0.0, 0.0, 0.0666], ["N", 0.1667, 0.3333, 0.0666], ["N", 0.3333, 0.6667, 0.0666], ["N", 0.3333, 0.1667, 0.0666], ["N", 0.5, 0.5, 0.0666], ["N", 0.6667, 0.8333, 0.0666], ["N", 0.5, 0.0, 0.0666], ["N", 0.6667, 0.3333, 0.0666], ["N", 0.8333, 0.6667, 0.0666], ["N", 0.8333, 0.1667, 0.0666], ["Ga", 0.0, 0.5, 0.1069], ["Ga", 0.1667, 0.8333, 0.1069], ["Ga", 0.0, 0.0, 0.1069], ["Ga", 0.1667, 0.3333, 0.1069], ["Ga", 0.3333, 0.6667, 0.1069], ["Ga", 0.3333, 0.1667, 0.1069], ["Ga", 0.5, 0.5, 0.1069], ["Ga", 0.6667, 0.8333, 0.1069], ["Ga", 0.5, 0.0, 0.1069], ["Ga", 0.6667, 0.3333, 0.1069], ["Ga", 0.8333, 0.6667, 0.1069], ["Ga", 0.8333, 0.1667, 0.1069], ["N", 0.1667, 0.6667, 0.1201], ["N", 0.3333, 1.0, 0.1201], ["N", 0.1667, 0.1667, 0.1201], ["N", 0.3333, 0.5, 0.1201], ["N", 0.5, 0.8333, 0.1201], ["N", 0.5, 0.3333, 0.1201], ["N", 0.6667, 0.6667, 0.1201], ["N", 0.8333, 1.0, 0.1201], ["N", 0.6667, 0.1667, 0.1201], ["N", 0.8333, 0.5, 0.1201], ["N", 0.0, 0.8333, 0.1201], ["N", 1.0, 0.3333, 0.1201], ["Ga", 0.1667, 0.6667, 0.1603], ["Ga", 0.3333, 1.0, 0.1603], ["Ga", 0.1667, 0.1667, 0.1603], ["Ga", 0.3333, 0.5, 0.1603], ["Ga", 0.5, 0.8333, 0.1603], ["Ga", 0.5, 0.3333, 0.1603], ["Ga", 0.6667, 0.6667, 0.1603], ["Ga", 0.8333, 1.0, 0.1603], ["Ga", 0.6667, 0.1667, 0.1603], ["Ga", 0.8333, 0.5, 0.1603], ["Ga", 0.0, 0.8333, 0.1603], ["Ga", 1.0, 0.3333, 0.1603], ["N", 0.0, 0.5, 0.1735], ["N", 0.1667, 0.8333, 0.1735], ["N", 0.0, 0.0, 0.1735], ["N", 0.1667, 0.3333, 0.1735], ["N", 0.3333, 0.6667, 0.1735], ["N", 0.3333, 0.1667, 0.1735], ["N", 0.5, 0.5, 0.1735], ["N", 0.6667, 0.8333, 0.1735], ["N", 0.5, 0.0, 0.1735], ["N", 0.6667, 0.3333, 0.1735], ["N", 0.8333, 0.6667, 0.1735], ["N", 0.8333, 0.1667, 0.1735], ["Ga", 0.0, 0.5, 0.2138], ["Ga", 0.1667, 0.8333, 0.2138], ["Ga", 0.0, 0.0, 0.2138], ["Ga", 0.1667, 0.3333, 0.2138], ["Ga", 0.3333, 0.6667, 0.2138], ["Ga", 0.3333, 0.1667, 0.2138], ["Ga", 0.5, 0.5, 0.2138], ["Ga", 0.6667, 0.8333, 0.2138], ["Ga", 0.5, 0.0, 0.2138], ["Ga", 0.6667, 0.3333, 0.2138], ["Ga", 0.8333, 0.6667, 0.2138], ["Ga", 0.8333, 0.1667, 0.2138], ["N", 0.1667, 0.6667, 0.227], ["N", 0.3333, 1.0, 0.227], ["N", 0.1667, 0.1667, 0.227], ["N", 0.3333, 0.5, 0.227], ["N", 0.5, 0.8333, 0.227], ["N", 0.5, 0.3333, 0.227], ["N", 0.6667, 0.6667, 0.227], ["N", 0.8333, 1.0, 0.227], ["N", 0.6667, 0.1667, 0.227], ["N", 0.8333, 0.5, 0.227], ["N", 0.0, 0.8333, 0.227], ["N", 1.0, 0.3333, 0.227], ["H", 0.3333, 1.0, 0.2479], ["H", 0.1667, 0.1667, 0.2479], ["H", 0.3333, 0.5, 0.2479], ["H", 0.5, 0.8333, 0.2479], ["H", 0.6667, 0.6667, 0.2479], ["H", 0.6667, 0.1667, 0.2479], ["H", 0.8333, 0.5, 0.2479], ["H", 0.0, 0.8333, 0.2479], ["H", 1.0, 0.3333, 0.2479], ["O", 0.1437, 0.337, 0.8829], ["O", 0.6088, 0.0541, 0.7168], ["Ga", 0.9604, 0.6331, 0.6381], ["O", 0.3752, 0.0236, 0.9237], ["Ga", 0.5475, 0.4048, 0.9458], ["Ga", 0.8019, 0.467, 0.8502], ["O", 0.8407, 0.2263, 0.9635], ["O", 0.2646, 0.513, 0.7341], ["O", 0.1717, 0.6893, 0.7476], ["O", 0.9725, 0.9956, 0.6144], ["Si", 0.7256, 0.086, 0.6941], ["Si", 0.0954, 0.9331, 0.9471], ["O", 0.0967, 0.5474, 0.7006], ["Ga", 0.9705, 0.3139, 0.8783], ["Si", 0.9705, 0.1317, 0.626], ["O", 0.6251, 0.3896, 0.863], ["Ga", 0.0232, 0.8845, 0.7259], ["Si", 0.4, 0.7393, 0.9042], ["O", 0.6976, 0.9511, 0.8257], ["Ga", 0.7826, 0.3307, 0.9365], ["O", 0.568, 0.6214, 0.6648], ["Si", 0.1043, 0.8764, 0.6748], ["Si", 0.5049, 0.3413, 0.6261], ["O", 0.2011, 0.7011, 0.8383], ["Si", 0.5232, 0.0331, 0.9315], ["Si", 0.1544, 0.1146, 0.759], ["O", 0.8755, 0.2231, 0.81], ["O", 0.4333, 0.0351, 0.6739], ["O", 0.5943, 0.4726, 0.9119], ["Ga", 0.0911, 0.7687, 0.8304], ["Ga", 0.0026, 0.1121, 0.6921], ["O", 0.467, 0.6476, 0.9183], ["O", 0.1656, 0.1304, 0.7914], ["O", 0.1583, 0.8458, 0.7051], ["O", 0.6513, 0.8051, 0.96], ["O", 0.3819, 0.2335, 0.9527], ["O", 0.6349, 0.9704, 0.6688], ["Si", 0.2509, 0.3676, 0.858], ["Ga", 0.0718, 0.5593, 0.9278], ["O", 0.0384, 0.5209, 0.9635], ["O", 0.9483, 0.4527, 0.7652], ["O", 0.7736, 0.4324, 0.8096], ["Ga", 0.8149, 0.3145, 0.7878], ["O", 0.023, 0.4979, 0.6485], ["Si", 0.4263, 0.4708, 0.6698], ["O", 0.9015, 0.6611, 0.8392], ["O", 0.1057, 0.2966, 0.7025], ["O", 0.4306, 0.7126, 0.8163], ["O", 0.1871, 0.5686, 0.7928], ["O", 0.6444, 0.814, 0.6158], ["O", 0.8212, 0.7613, 0.9168], ["O", 0.6706, 0.9404, 0.7581], ["O", 0.1883, 0.93, 0.6462], ["O", 0.8254, 0.0284, 0.707], ["O", 0.0446, 0.6744, 0.6045], ["Si", 0.2215, 0.6223, 0.7219], ["Si", 0.2531, 0.3726, 0.7208], ["Ga", 0.8126, 0.8964, 0.9362], ["O", 0.2068, 0.2195, 0.8419], ["Si", 0.9607, 0.2251, 0.943], ["O", 0.4668, 0.3541, 0.6574], ["Si", 0.3305, 0.1405, 0.9231], ["O", 0.8564, 0.1448, 0.863], ["Ga", 0.7871, 0.8331, 0.8227], ["O", 0.804, 0.65, 0.6193], ["O", 0.8175, 0.2479, 0.6854], ["O", 0.2513, 0.2629, 0.7432], ["O", 0.3945, 0.2363, 0.8966], ["O", 0.8137, 0.1166, 0.615], ["Ga", 0.9924, 0.3909, 0.6815], ["O", 0.3896, 0.4229, 0.7017], ["O", 0.7988, 0.6352, 0.9633], ["Si", 0.5134, 0.3899, 0.8838], ["O", 0.29, 0.4661, 0.6566], ["O", 0.0993, 0.2699, 0.961], ["O", 0.3446, 0.7555, 0.6494], ["O", 0.0003, 0.0532, 0.7453], ["Ga", 0.6432, 0.9724, 0.6311], ["O", 0.1845, 0.9864, 0.7484], ["Si", 0.1202, 0.0825, 0.8235], ["O", 0.4359, 0.9659, 0.7572], ["Si", 0.6026, 0.039, 0.7513], ["O", 0.679, 0.7287, 0.8501], ["O", 0.5007, 0.5269, 0.9635], ["O", 0.4122, 0.4368, 0.8683], ["Si", 0.8398, 0.1004, 0.8315], ["O", 0.2342, 0.6672, 0.9114], ["O", 0.6688, 0.3556, 0.9623], ["Ga", 0.3762, 0.0342, 0.6396], ["O", 0.3729, 0.6744, 0.9653], ["O", 0.6501, 0.1765, 0.9189], ["O", 0.9638, 0.9394, 0.9623], ["O", 0.0623, 0.9862, 0.6902], ["O", 0.5086, 0.4825, 0.6123], ["O", 0.1602, 0.0521, 0.9238], ["Si", 0.8719, 0.6668, 0.9335], ["O", 0.6826, 0.1894, 0.7651], ["Ga", 0.2243, 0.5736, 0.6412], ["Si", 0.0799, 0.5937, 0.7756], ["O", 0.9652, 0.7295, 0.668], ["O", 0.5333, 0.0254, 0.9644], ["O", 0.205, 0.9678, 0.9719], ["O", 0.8793, 0.5284, 0.922], ["O", 0.6452, 0.3417, 0.6167], ["O", 0.2344, 0.472, 0.837], ["O", 0.9638, 0.343, 0.9201], ["O", 0.4286, 0.7565, 0.8723], ["O", 0.3535, 0.7721, 0.7114], ["Ga", 0.2858, 0.8911, 0.7363], ["O", 0.5023, 0.0016, 0.6163], ["O", 0.9293, 0.4433, 0.8679], ["O", 0.3763, 0.1829, 0.616], ["O", 0.1362, 0.9503, 0.8307], ["O", 0.0347, 0.6973, 0.7909], ["O", 0.5056, 0.8911, 0.9184], ["Ga", 0.8413, 0.6201, 0.8017], ["O", 0.9582, 0.1399, 0.6581], ["O", 0.8853, 0.077, 0.9272], ["O", 0.096, 0.2727, 0.6138], ["O", 0.2065, 0.5497, 0.6037], ["O", 0.9492, 0.0307, 0.8253], ["O", 0.84, 0.7864, 0.7304], ["Ga", 0.5478, 0.7792, 0.8453], ["Si", 0.4961, 0.665, 0.9505], ["Ga", 0.6515, 0.661, 0.6319], ["O", 0.807, 0.7565, 0.7916], ["Ga", 0.8028, 0.9203, 0.7421], ["O", 0.0433, 0.775, 0.9371], ["Si", 0.2676, 0.6182, 0.8226], ["Ga", 0.4259, 0.8681, 0.6787]]}, "definitions": "The barrier for holes is the channel's valence edge less the insulator's, and that for electrons is the insulator's conduction edge less the channel's. By our own rule, the glass's valence edge passes over one filled level for every 20 anions, which in oxides usually puts it 0.2 to 0.7 eV under the highest, and with nitrogen can put it further. Its conduction edge passes over up to as many empty levels that are spread over fewer than ten atoms.", "run_times": ["r²SCAN and HSE06 on the channel's crystal (4 atoms): 11 s on 16 vCPUs (Intel Xeon).", "melt, quench and vibrations of the glass with PET-MAD, 6 runs (121 atoms): 2,472 to 2,570 s each on 4 vCPUs (AMD EPYC).", "r²SCAN relaxation of the glass in the DFT code, 6 runs (121 atoms): 271 to 536 s each on 16 vCPUs (AMD EPYC, Intel Xeon).", "levels of the glass in the DFT code, once with HSE06 and twice with dielectric-dependent PBE0, 6 runs (121 atoms): 306 to 722 s each on 16 vCPUs (AMD EPYC).", "melt and quench of the insulator on the channel with PET-MAD, 10 runs (298 atoms): 1,031 to 2,038 s each on 16 vCPUs (AMD EPYC, Intel Xeon).", "r²SCAN relaxation of the stack in the DFT code, 10 runs (388 atoms): 245 to 901 s each on 16 vCPUs (AMD EPYC, Intel Xeon)."]}